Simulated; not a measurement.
{"formula": "LaNiCuGaSn", "space_group": "P4/nmm", "property": "electric field gradients and quadrupole couplings", "method": {"name": "r²SCAN", "program": "our DFT code", "known_error": "In our tests on 74 crystals, 83 quadrupole couplings of various elements lay typically 10% from the measured ones, and within 25% four times in five, though small ones can be far off."}, "notes": ["The gradients are for atoms at rest. Vzz is the tensor's principal value of largest size. A coupling is the size of eQVzz/h, for the isotope's tabulated quadrupole moment Q (Stone, IAEA, INDC(NDS)-0833, 2021).", "Spin–orbit coupling is left out, which can move the gradients at and beside Sn. In our tests it moved some heavy elements' by next to nothing, and Bi's in Bi₂Se₃ by over half.", "The gradient at Ni is less sure than the known error says. In our repeats of gradients over 0.3 × 10²¹ V/m² that passed our other checks, our DFT code's and VASP's sizes differed by over a quarter at 17 of 48 sites of Ni and 12 of 44 of Ir, against 4% of all others."], "caution": "Some of these results are doubtful; see the notes after them.", "structure": {"origin_choice": 2, "cell": {"a": 4.4, "c": 10.015}, "sites": [["La", "2c", 0.25, 0.25, 0.2556], ["Ni", "2c", 0.25, 0.25, 0.6033], ["Cu", "2a", 0.75, 0.25, 0], ["Ga", "2b", 0.75, 0.25, 0.5], ["Sn", "2c", 0.25, 0.25, 0.8555]], "relaxed_in": "r²SCAN", "starting_structure": "a calculated one from the Open Quantum Materials Database"}, "values": {"sites": {"La": {"Vzz_1e21_V_per_m2": 3.02, "asymmetry": 0.0, "isotope": "139La", "quadrupole_coupling_size_MHz": 15.0, "highest_NQR_line_MHz": 3.22}, "Ni": {"Vzz_1e21_V_per_m2": -1.4, "asymmetry": 0.0, "isotope": "61Ni", "quadrupole_coupling_size_MHz": 5.48, "highest_NQR_line_MHz": 2.74}, "Cu": {"Vzz_1e21_V_per_m2": -1.22, "asymmetry": 0.0, "Vzz_axis": "along c", "isotope": "63Cu", "quadrupole_coupling_size_MHz": 6.5, "highest_NQR_line_MHz": 3.25}, "Ga": {"Vzz_1e21_V_per_m2": 0.81, "asymmetry": 0.0, "isotope": "69Ga", "quadrupole_coupling_size_MHz": 3.33, "highest_NQR_line_MHz": 1.67}, "Sn": {"Vzz_1e21_V_per_m2": 2.88, "asymmetry": 0.0}}}, "ground_state": {"method": "r²SCAN", "program": "our DFT code", "energy_above_hull_meV_per_atom": 8, "magnetic_order": "none"}, "notes_on_the_results": {"notes": ["By Löwdin's projections, Cu's d orbitals hold 9.74 electrons, and dxy + dx²−y² − (dxz + dyz)/2 − dz² is +0.02, with z along the axis of Vzz. These counts move charge from anions to cations, so they compare only between sites with like neighbours, and to about 0.03 electron. A positive imbalance makes Vzz more positive, but uneven p orbitals, which aren't counted, often outweigh it.", "At La, Ni, Ga and Sn, a coarser mesh of k-points may change the gradient by up to a quarter, or by 0.04 × 10²¹ V/m² where it is small."]}, "run_times": {"this_property": ["Our DFT code, r²SCAN single point with electric field gradients (10 atoms, 2,028 k-points): 26 s on 16 vCPUs (AMD EPYC).", "Our DFT code, r²SCAN single point with electric field gradients (10 atoms, 968 k-points): 49 s on 4 vCPUs (AMD EPYC).", "Our DFT code, r²SCAN single point (10 atoms, 486 k-points): 48 s on 4 vCPUs (AMD EPYC).", "Together these used 13 vCPU-minutes."]}}